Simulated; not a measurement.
{"formula": "Na2TlGaSe4", "space_group": "I-42m", "property": "refractive index and optical absorption", "method": {"name": "r²SCAN+rVV10 by independent particles, moved to HSE06's gap, without excitons, local fields, phonons or spin–orbit coupling", "program": "dft", "known_error": "In our tests on 54 crystals with direct gaps over 1.2 eV, it missed the refractive index measured below the gap by 3% on average, while Abbe numbers were about a quarter too high, and absorption near the edge was often only half the measured."}, "notes": ["If p, d or f levels of Tl form a band edge, spin–orbit coupling mixes them, which can brighten a weak or forbidden transition, though not one that parity forbids, and can shrink the spread between polarisations.", "The onsets share the error of HSE06's gap. In our tests on 150 semiconductors to which it gave 1 to 4 eV, HSE06 missed the measured gap by 0.3 eV on average, and was up to about 1 eV too narrow in ionic ones.", "Coordinates of k are in the reciprocal axes of the conventional cell.", "The remaining notes are on the crystal's structure and ground state.", "The gap in r²SCAN+rVV10 is typically 20 to 30% too narrow, by our tests."], "caution": "Some of these results are doubtful; see the notes after them.", "structure": {"cell": {"a": 7.591, "c": 6.701}, "sites": [["Na", "4c", 0, 0.5, 0], ["Tl", "2a", 0, 0, 0], ["Ga", "2b", 0, 0, 0.5], ["Se", "8i", 0.1795, 0.1795, 0.2786]], "relaxed_in": "r²SCAN+rVV10", "starting_structure": "a calculated one from the Alexandria database"}, "values": {"refractive_index_at_long_wavelengths": 2.67, "electronic_permittivity": 7.16, "refractive_index_at_589_nm": 3.08, "refractive_index_at_589_nm_by_polarisation": {"across c": 2.92, "along c": 3.38}, "birefringence_at_long_wavelengths": 0.367, "birefringence_at_589_nm": 0.457, "abbe_number": null, "onset_of_direct_absorption_at_1_per_μm_eV": 2.37, "onset_above_band_gap_eV": 0.38, "onset_of_direct_absorption_at_10_per_μm_eV": 2.59, "direct_absorption_at_589_nm_per_μm": 0, "efficiency_of_an_ideal_solar_cell_0.5_μm_thick_by_direct_absorption_percent": 12.3}, "ground_state": {"method": "r²SCAN+rVV10", "program": "dft", "energy_above_hull_meV_per_atom": 19, "magnetic_order": "none"}, "notes_on_the_results": {"notes": ["Every transition is moved up by 0.61 eV, which makes the least direct gap 2.16 eV, as in HSE06. The band gap in HSE06 is 1.99 eV, and without phonons nothing is absorbed between the two.", "The transition across r²SCAN+rVV10's least direct gap, at the zone-boundary point k = (1, 0, 0), is forbidden or nearly so: its Kane energy 2|p|²/m is under 0.01 eV. The first transition at that point whose mean Kane energy is 1 eV or more lies 0.41 eV higher.", "Some polarisation reaches 1 per μm at 2.36 eV, and at 2.51 eV all of them do, a spread of 0.15 eV. By axis, it is first reached at 2.36 eV across c and 2.51 eV along c.", "Up to 9 eV, the mean ε₂, smoothed by 0.1 eV, has peaks of 9.1 at 3.1 eV, 7.0 at 4.8 eV and 9.7 at 5.7 eV.", "The mean index rises by 0.7491 from 656 to 486 nm, for an Abbe number of 2.8, which doesn't count, since the crystal absorbs at or near those wavelengths.", "Sunlight (AM1.5G) offers 14.8 mA/cm² above the band gap of 1.99 eV, of which a film 500 nm thick on a mirror, with no reflection at its front, absorbs 8.0 by direct transitions. With only the radiative loss of a perfect absorber with that gap, a film's efficiency would be 12.3%.", "Spin–orbit coupling, which is left out, narrows the least direct gap by 0.05 eV, and may move the onsets by as much."]}, "run_times": {"this_property": ["HSE06 single point with band energies (8 atoms, 5×5×5 k-mesh, bands at 7 k-points): 19 s on 16 vCPUs (AMD EPYC).", "r²SCAN+rVV10 single point with independent-particle optics (8 atoms, 5×5×5 k-mesh, 90 bands, k·p interpolation between the k-points): 61 s on 4 vCPUs (Intel Xeon).", "r²SCAN+rVV10 single point with independent-particle optics (8 atoms, 5×5×5 k-mesh, 1 k-point for the optics, 15 empty bands): 32 s on 4 vCPUs (Intel Xeon).", "Together these used 11 vCPU-minutes."]}}